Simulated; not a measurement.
{"formula": "Rb4IrF10", "space_group": "I4/m", "property": "magnetic ground state among collinear orders", "method": {"name": "r²SCAN", "program": "The DFT code, and the DFT code for spin–orbit coupling, in r²SCAN's locally collinear form", "known_error": "On oxides and halides that come out as metals without a U in our tests, it told rightly whether a magnet has a net moment or is an antiferromagnet in 25 of 44, and gave moments to 32 of 38 that have no magnetic order. Its competing phases and elements may have used any of our builds. Put on one zero, their energies agreed within 0.13 meV per atom in nine of ten, but about one magnetic run in fifty ended in another state."}, "notes": ["The moments are spins alone, and a site's is that within a sphere whose radius is about 0.4 of its atom's shortest bond.", "A label such as F1 counts that element's sites, in the structure's order.", "The values with spin–orbit coupling rest on a further run, with no atom moved and the spins started along c. All the others leave it out.", "Without a U, r²SCAN can turn an insulating oxide or halide with moments into a metal.", "r²SCAN can give a metal moments that are too large, or that the real one lacks, and can choose the wrong order."], "caution": "Some of these results are doubtful; see the notes after them.", "values": {"magnetic_order": "ferromagnetic", "kind_of_order_is_decided_in_this_method": true, "net_moment_μB_per_formula_unit": 1.0, "magnetisation_T": 0.041, "site_moments_μB": {"Ir": 0.27, "F1": 0.23}, "spin_polarisation_at_fermi_level_percent": -100, "whole_band_gap_of_the_insulating_spin_eV": 3.13, "with_spin_orbit": {"sizes_of_spin_moments_μB": {"Ir": 0.26, "F": {"from": 0.02, "to": 0.24}}, "net_spin_moment_μB_per_formula_unit": 0.99}, "without_it_on_the_same_k_points": {"sizes_of_spin_moments_μB": {"Ir": 0.28, "F": {"from": 0.02, "to": 0.23}}, "net_spin_moment_μB_per_formula_unit": 1.0}, "list_of_orders": [{"order": "parallel spins", "energy_meV_per_magnetic_atom": 0}, {"order": "spins opposed in none of the Ir–Ir pairs at 6.05 Å and 1/4 at 7.49 Å", "energy_meV_per_magnetic_atom": 47}, {"order": "spins opposed in all of the Ir–Ir pairs at 6.05 Å and half at 7.49 Å", "energy_meV_per_magnetic_atom": 65}, {"order": "spins opposed in none of the Ir–Ir pairs at 6.05 Å and all at 7.49 Å", "energy_meV_per_magnetic_atom": 90}]}, "structure": {"cell": {"a": 9.695, "c": 6.051}, "sites": [["Rb", "8h", 0.2035, 0.3931, 0], ["Ir", "2a", 0, 0, 0], ["F", "4d", 0, 0.5, 0.25], ["F", "16i", 0.0746, 0.1495, 0.1905]], "relaxed_in": "r²SCAN", "starting_structure": "a calculated one from the Alexandria database"}, "ground_state": {"method": "r²SCAN", "program": "The DFT code, and the DFT code for spin–orbit coupling, in r²SCAN's locally collinear form", "energy_above_hull_meV_per_atom": 57}, "notes_on_the_results": {"notes": ["With spin–orbit coupling, Ir's spin density can point many ways within each atom, and r²SCAN has no unique form for that. The run with it takes the locally collinear form, which follows the spin's direction at each point. The gap and Ir's spin can depend strongly on that choice, and on the code. The projected form, which is the DFT code's default and takes only the spin along one axis, tends to give narrower gaps, and the multicollinear form wider ones. None is known to be the most accurate.", "The integral of the spin density's size, whatever its direction, is 1.10 μB per formula unit with the coupling and 1.09 without it.", "By their coarse meshes of k-points, the list's energies can be several meV off.", "The polarisation is averaged over about 0.1 eV, and is negative since it favours the minority spin.", "This is the lowest state found from eight collinear starts. The list's distances and energies, per Ir, are from rougher runs with fewer k-points, on the structure relaxed from parallel spins. With the two compared states relaxed and with the full k-points, the best other state of short period (spins opposed in all of the pairs at 6.05 Å and half at 7.49 Å) lies 52 meV per Ir higher. An order that turns over less often, as with two layers up and two down, or unevenly, as with one spin in four, lies closer to parallel spins, at +40 meV per Ir with the full k-points, but isn't counted as the best other state. The list leaves out further states, from +94 up.", "The Ir ions lie on a symmetry axis and, by a rough count from the net moment, may have their d level partly filled. Uniform strains that split it led to no clearly lower state, but no run started from a Jahn–Teller distortion that alternates from ion to ion. So r²SCAN could have missed a gap that needs such a distortion, or an order of the orbitals or charges.", "The ground state's Fermi level lies about 0.1 eV below a gap of about 2.7 eV, with 1 hole between them for every 15 atoms. It is a half-metal, with its gap in the majority spin."]}}